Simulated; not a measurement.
{"material": "amorphous Nd₀.₉Al₀.₁O₁.₅ on GaN", "family": "amorphous insulators on GaN and silicon carbide", "design": {"channel": "GaN", "host": "Nd", "guest": "Al", "share": 0.1, "nitrogen": 0}, "what": "band alignment of amorphous Nd₀.₉Al₀.₁O₁.₅ on GaN(0001)", "method": "The line-up is the mean of 10 stacks in r²SCAN, and the insulator's edges are the median of 6 vibrating cells in dielectric-dependent PBE0. All were quenched with the learned potential PET-MAD. The channel's edges are HSE06's, with spin–orbit coupling. The code is our DFT code, but for the channel's lattice and spin–orbit shift and the permittivity, which are VASP's. The interfaces are abrupt, with no interlayer. A stack has a gap if r²SCAN gives it over 0.3 eV at its one k-point. The others are averaged in, and the barriers are unsound if they are the majority. The optical permittivity is from r²SCAN in VASP.", "check_against_measurements": {"summary": "Barriers for holes were compared with 18 photoemission values from three groups, mostly of simple oxides on GaN. A change of insulator within one group's values was 0.63 eV off, against 1.03 eV for predicting no change, but among the metal oxides alone it was hardly better than predicting no change. Barriers for electrons failed the same check (1.6 eV off, no better than no change), and oxynitrides, the interface's own dipole and the other properties are unchecked.", "properties": {"barrier for holes": {"bar": "missed, with an error in a change of 0.63 eV, where 0.5 was allowed and predicting no change gives 1.03", "least_change_taken_as_resolved": "0.65 eV"}}, "failed": {"barrier for electrons": "an error in a change of 1.63 eV, against a bar of 0.50 and 1.60 for predicting no change"}}, "known_limit": "Against 12 measured cases on GaN and SiC, ten of this method's conduction edges were within about 0.8 eV, as often high as low. MgO's was about 3 eV too low, and that of an oxide of Al and Ti 1.5 eV too high. So a change in the barrier for electrons between insulators was no better than predicting none. Where our DFT code holds a lanthanide's 4f shell in the core, it uses pslibrary's PAW files with an added f projector. That projector was set by agreement with VASP, so a repeat in VASP isn't wholly independent.", "caveats": ["The learned potential treated Nd as La. DFT has Nd with its 4f shell in the core, so the edges leave out any 4f levels.", "By our own rule, a cell is partly crystallised if its cations' strongest Bragg peak is over half a perfect crystal's. Glassy ones have 0.15 to 0.4 of it, and some lie between.", "The hybrid's gaps of these glasses can miss those of real films by about 2 eV either way. Silica's is 9.9 eV against a measured 8.9 (Afanas'ev and Stesmans, 2000), and MgO's barriers on GaN are 2.3 eV for holes and 0.1 for electrons, against a measured 1.2 and 2.8 (Supardan and colleagues, 2019)."], "percent_of_stacks_with_a_gap": 100.0, "channel_gap_ev": 3.154, "values": {"electron_barrier_ev": 1.849, "hole_barrier_ev": 0.234, "insulator_gap_ev": 5.237, "density_g_cm3": 6.388, "optical_permittivity": 4.019}, "standard_errors_of_sampling": {"electron_barrier_ev": 0.148, "hole_barrier_ev": 0.089, "insulator_gap_ev": 0.151, "density_g_cm3": 0.05, "optical_permittivity": 0.036}, "partly_crystallised_but_counted_with_the_rest": {"stacks": "0 of 10", "cells_of_the_glass": "0 of 6"}, "definitions": "The barrier for holes is the channel's valence edge less the insulator's, and that for electrons is the insulator's conduction edge less the channel's. By our own rule, the glass's valence edge passes over one filled level for every 20 anions, which in oxides usually puts it 0.2 to 0.7 eV under the highest, and with nitrogen can put it further. Its conduction edge passes over up to as many empty levels that are spread over fewer than ten atoms.", "run_times": ["r²SCAN and HSE06 on the channel's crystal in our DFT code (4 atoms): 11 s on 16 vCPUs (Intel Xeon).", "melt, quench and vibrations of the glass with PET-MAD, 6 runs (95 atoms): 1,573 to 1,672 s each on 4 vCPUs (AMD EPYC).", "r²SCAN relaxation of the glass in our DFT code, 6 runs (95 atoms): 201 to 1,237 s each on 16 vCPUs (Intel Xeon).", "levels of the glass in our DFT code, once with HSE06 and twice with dielectric-dependent PBE0, 6 runs (95 atoms): 348 to 657 s each on 16 vCPUs (Intel Xeon).", "melt and quench of the insulator on the channel with PET-MAD, 10 runs (277 atoms): 1,190 to 2,598 s each on 16 vCPUs (AMD EPYC).", "r²SCAN relaxation of the stack in our DFT code, 10 runs (367 atoms): 561 to 1,844 s each on 16 vCPUs (Intel Xeon)."]}